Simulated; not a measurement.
{"step": "SiFI2* → SiFI* + I*", "face": "C54-TiSi₂(111)", "about": "Part of a network of reactions for the thermal atomic layer deposition of TiSi2 on itself. The slab was cut from the crystal at rev-vdW-DF2's lattice (a = 4.805, b = 8.267, c = 8.541 Å), and is 6.9 Å thick, with its lowest 42% of atoms held and Si outermost. In rev-vdW-DF2 it had the lowest surface energy of 26 endings of 9 low-index faces that aren't polar, each in its smallest cell, at chemical potentials midway between those of the film's equilibria with its two neighbouring solids. In rev-vdW-DF2's tests of this slab with Cl, CO and an adatom, a finer k-mesh than the energies' moved an energy of adsorption by up to 0.01 eV (1.1%), a wider cell (where the site was the same) by 0.006 eV (0.5%), and more held layers by 0.04 eV (3.5%), where the percentages are of those energies' mean size. The film is taken to be this form of the crystal, though it may grow in another, or be amorphous.", "method": "Plane-wave PAW DFT in our DFT code. rev-vdW-DF2 made the structures and vibrations, from starts that learned potentials proposed, and r²SCAN+rVV10, optB88-vdW and RPBE are single points on those structures. optB88-vdW is close kin to rev-vdW-DF2, so their agreement shows little, and RPBE has no dispersion, so it binds large fragments too weakly. A star marks what is adsorbed. Each fragment is alone in its cell on a clean face, where a film that grows is crowded and rough. Energies are electronic, with no zero-point energy unless they say so. The slab is Ti24Si48, with its lowest 30 atoms held, in a cell of 1.36 nm² by 22.5 Å, with a dipole correction. Its k-mesh is 2×2 shifted for structures and 3×3 for energies, which are extrapolated from a Gaussian smearing of 0.2 eV. Each energy had a search for lower electronic states. rev-vdW-DF2's also tested for a magnet, and the other methods have spin only where it found one. Wavenumbers are with the slab held still, so by the reduced mass the stretch of a bond to one of its atoms is too low, by up to about half where that atom is much the lighter. Reactants and products are each at their lowest found, and apart, from runs that aren't among those timed here. Atoms count as bonded within 1.22 times the sum of their covalent radii plus 0.1 Å, and hollows of different stacking aren't told apart.", "search": "The learned potential PET-MAD began 18 scans and 40 guesses with the bonds half made, and refined the lowest, which it also tried at 24 other places. Another learned potential climbed from 32 copies of the lowest tops. DFT tried 4 of the lowest paths, and a lower one may exist. Moves between sites and conformers are taken to be faster than the step. One calculator jumped between all these structures, which is the likely cause of any warning on its trajectory's energy.", "known_errors": ["Against 15 barriers of small molecules on Ru, Rh, Ir and NiAl, derived from measurements (three are those of functionals that match molecular beams, one of them RPBE), the mean absolute error was 0.41 eV (46% of the mean size) in rev-vdW-DF2, 0.50 (55%) in r²SCAN+rVV10, 0.35 (39%) in optB88-vdW and 0.16 (18%) in RPBE. On average rev-vdW-DF2 put the 7 from the gas 0.56 eV (77%) too low, the 5 splittings on the surface 0.29 eV (31%) too low and the 3 recombinations 0.28 eV (22%) too high. In rev-vdW-DF2, 29 differences between them of over 0.2 eV (0.87 on average) were 58% off, and 86% had the right sign. So rev-vdW-DF2 missed our pass mark (0.2 eV and 25%, with differences under 50% off and 85% right in sign). RPBE met it. Trends between faces are barely tested. No measured case had a halogen, a precursor or a large ligand, or was on Mo or a silicide.", "A random 162 steps were searched again on PET-MAD alone, about three times as hard and from another seed. In rev-vdW-DF2 its top was over 0.1 eV lower (about 14% of a typical barrier) in 24, and that much higher in 11. Only 10 of the lower ones were converged saddles that lead to the products, and those were at most 0.5 eV lower.", "As a test of the program alone, VASP made r²SCAN+rVV10 single points on the same structures for 1099 steps of smaller fragments without spin. Its barriers differed from our DFT code's by a mean 0.004 eV (0.6% of their mean size), and by at most 0.03."], "outcome": "The top is a saddle that was converged on DFT's forces, with a negative curvature along its mode. DFT relaxations from its two sides gave the structures before and after it. Those could stop at 0.05 eV/Å, so either may be a shelf and no true minimum.", "top_above_the_reactants_eV": {"rev-vdW-DF2": 0.09, "r²SCAN+rVV10": 0.08, "optB88-vdW": 0.09, "RPBE": 0.05, "range": "0.04 eV, of values near zero (0.01 eV without RPBE)"}, "reaction_energy_eV": {"rev-vdW-DF2": -0.12, "r²SCAN+rVV10": -0.13, "optB88-vdW": -0.09, "RPBE": -0.1, "range": "0.04 eV, 36% of their mean size (0.04 eV without RPBE)", "signs": "agree"}, "rates": {"about": "By transition-state theory, at kT/h over the highest in free energy of the top and the two sides, with no tunnelling, diffusion or count of equivalent paths. Where two fragments meet, a constant is per site, and is to be multiplied by both coverages. The adsorbate's atoms vibrate harmonically on a rigid slab, with imaginary modes and those under 50 cm⁻¹ raised to that, which understates the entropy of what is loosely bound.", "°C": [200, 300, 400], "forward": {"rev-vdW-DF2_zero_point_change_to_the_top_eV": 0.0, "rev-vdW-DF2_prefactor_over_the_top_at_300_°C_per_s": "1.9e+12", "log10_rate_constant_per_s": {"rev-vdW-DF2": [11.3, 11.5, 11.6], "r²SCAN+rVV10": [11.5, 11.6, 11.7], "optB88-vdW": [11.4, 11.5, 11.6], "RPBE": [11.8, 11.9, 12.0], "range": [0.5, 0.4, 0.4], "range_without_RPBE": [0.2, 0.1, 0.1]}}, "backward": {"rev-vdW-DF2_zero_point_change_to_the_top_eV": 0.0, "rev-vdW-DF2_prefactor_over_the_top_at_300_°C_per_s": "8.5e+11", "log10_rate_constant_per_s": {"rev-vdW-DF2": [9.6, 10.0, 10.3], "r²SCAN+rVV10": [9.6, 10.0, 10.3], "optB88-vdW": [10.0, 10.4, 10.6], "RPBE": [10.3, 10.6, 10.8], "range": [0.7, 0.6, 0.5], "range_without_RPBE": [0.4, 0.4, 0.3]}}}, "in_rev-vdW-DF2": {"apart": {"SiFI2*": "Si to 1 Si and 1 Ti; I to 1 Si", "SiFI*": "Si to 2 Si and 1 Ti", "I*": "I to 1 Si and 1 Ti"}, "along_the_path": {"before": {"eV_against_the_top_on_the_structures_mesh": -0.09, "parting_Si2–I3_Å": 2.62, "bonded": "Si to 1 Si and 1 Ti; I to 1 Si"}, "top": {"eV_against_the_top_on_the_structures_mesh": 0.0, "parting_Si2–I3_Å": 3.31, "bonded": "Si to 1 Si and 1 Ti; I to 1 Si"}, "after": {"eV_against_the_top_on_the_structures_mesh": -0.15, "parting_Si2–I3_Å": 4.45, "bonded": "Si to 1 Si and 1 Ti; I to 1 Si and 1 Ti"}}, "at_the_top": {"bonds_to_the_slab_Å": {"Si2–Ti(s)": [2.47], "Si2–Si(s)": [2.6], "I3–Si(s)": [2.61]}, "own_bonds_Å": {"F1–Si2": 1.62, "Si2–I4": 2.49}, "bader_charge_e": -0.56, "bader_charges_e": {"F1": -0.87, "Si2": 1.16, "I3": -0.4, "I4": -0.45}, "work_function_eV": {"clean": 4.68, "with_it": 5.06}, "d_band_centre_of_the_bonded_atoms_when_clean_eV": 1.13, "largest_move_of_a_slab_atom_Å": 0.21, "wavenumbers_cm-1": "25i 22 25 31 68 103 118 163 190 190 380 799", "structure_Å": "F1 0.00 0.00 2.46; Si2 1.00 -0.79 1.46; I3 3.07 1.53 2.61; I4 1.84 -2.63 2.91; Ti(s) 1.03 -0.43 -0.98; Si(s) -0.62 -2.20 -0.01; Si(s) 2.33 1.59 0.11"}}, "run_times": ["a search for a fragment's poses with the learned potential PET-MAD (76 atoms): 468 s on 16 vCPUs (Intel Xeon).", "a search for a step's saddles with the learned potential PET-MAD (76 atoms): 336 s on 16 vCPUs (AMD EPYC).", "rev-vdW-DF2 search for a saddle and its ends in our DFT code, with the learned potential PET-MAD choosing the steps, 2 runs (76 atoms): 418 to 559 s each on 16 vCPUs (AMD EPYC, Intel Xeon).", "rev-vdW-DF2 relaxation of a slab in our DFT code (72 atoms): 25 s on 16 vCPUs (AMD EPYC).", "rev-vdW-DF2 single point on a slab in our DFT code, with a search for lower electronic states, 3 runs (72 to 76 atoms): 15 to 251 s each on 16 vCPUs (AMD EPYC).", "r²SCAN+rVV10 single point on a slab in our DFT code, with a search for lower electronic states, 2 runs (72 to 76 atoms): 68 to 252 s each on 16 vCPUs (AMD EPYC, Intel Xeon).", "optB88-vdW single point on a slab in our DFT code, with a search for lower electronic states, 2 runs (72 to 76 atoms): 23 to 40 s each on 16 vCPUs (AMD EPYC).", "RPBE single point on a slab in our DFT code, with a search for lower electronic states, 2 runs (72 to 76 atoms): 31 to 40 s each on 16 vCPUs (AMD EPYC, Intel Xeon).", "searches for saddles and their ends with a learned potential, and not DFT (76 atoms): 7 s on one shared H100.", "rev-vdW-DF2 force constants of an adsorbate by finite differences in our DFT code (76 atoms): 872 s on 16 vCPUs (Intel Xeon)."]}